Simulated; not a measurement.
{"formula": "Na3Ce2NpS6", "space_group": "C2/m", "property": "relaxed structure and formation energy", "method": {"name": "r²SCAN", "program": "dft", "known_error": "On compounds of Pa to Cm in our tests, with or without rVV10, it missed over 50 measured formation enthalpies by 0.07 to 0.08 eV per atom and 147 volumes by 2.2% on average."}, "notes": ["A learned potential took the relaxation's first steps, and DFT finished it. No distortion of lower symmetry was looked for, except any that an order of spins or orbitals brings, so the crystal may be unstable against one.", "The values with spin–orbit coupling rest on a further run, with no atom moved and the spins started along c. All the others leave it out. With Pa to Cm we haven't tested the coupling's effect on the formation energy against measurement, and it can differ much between functionals and between programs.", "The hull is built from a list of measured and predicted phases of these elements, in the same method. Most of those were relaxed by a learned potential and then loosely by DFT, which in a few left the potential's cell as it was.", "In our tests the cohesive energies of Th to Cm missed by up to 1 eV per atom.", "A label such as Na1 counts that element's sites, in the structure's order.", "The formation energy is relative to bcc Na, fcc Ce, α-Np and orthorhombic S₈.", "Our list of phases has no other structure of this formula, so none was compared.", "r²SCAN leaves the 4f electron of trivalent Ce at the Fermi level, which can make an insulator a metal. A partly filled 4f shell has several states in r²SCAN, and a calculation can end in one that is up to 0.1 eV per atom above the lowest.", "A partly filled 5f shell has several states in r²SCAN, and a calculation can end in one that is up to 0.1 eV per atom above the lowest, with another gap and another ranking of the magnetic orders.", "The moments on neptunium are the spins alone, without the orbital moment, which opposes the spin and is usually as large or larger. The real moments on neptunium, and their order, may be quite different, or they may vanish.", "Neptunium has no stable isotope, so this crystal is radioactive.", "r²SCAN can choose the wrong magnetic order, or give one to a crystal that really has none.", "The moment on Ce is the spin alone, without the orbital moment, which opposes the spin and is usually larger."], "caution": "Some of these results are doubtful; see the notes after them.", "values": {"formation_energy_eV_per_atom": -2.041, "energy_above_hull_meV_per_atom": 0, "cohesive_energy_eV_per_atom": 4.81, "band_gap_eV": 0.7, "gap_is_direct": false, "least_direct_gap_eV": 0.72, "density_g_per_cm3": 4.37, "volume_Å3_per_atom": 24.63, "magnetic_order": "ferromagnetic", "kind_of_order_is_decided_in_this_method": false, "net_moment_μB_per_formula_unit": 6.0, "formation_energy_with_spin_orbit_eV_per_atom": -2.024, "band_gap_with_spin_orbit_eV": 0.64, "dimensions_of_bonding": 3, "is_polar": false, "nearest_neighbours_Å": {"Np–S": 2.83, "Ce–S": 2.86, "Na–S": 2.96}, "neighbours": {"Na1": "6 S (4 at 2.96 and 2 at 3.00 Å) [NaS₆ octahedron]", "Na2": "6 S (4 at 2.96 and 2 at 2.99 Å) [NaS₆ octahedron]", "Ce": "6 S at 2.86 Å [CeS₆ octahedron, angles 86 to 94°]", "Np": "6 S at 2.83 Å [NpS₆ octahedron]", "S1": "1 Np at 2.83 Å, 2 Ce at 2.86 Å and 3 Na (2 at 2.96 and 1 at 3.00 Å)", "S2": "1 Np at 2.83 Å, 2 Ce at 2.86 Å and 3 Na (2 at 2.96 and 1 at 2.99 Å)"}, "lowest_mixture_of_other_formulas": [{"formula": "NaCeS2", "space_group": "R-3m", "share_of_atoms": 0.667, "formation_energy_eV_per_atom": -2.094, "structure_is_from": "the Materials Project"}, {"formula": "NaNpS2", "space_group": "R-3m", "share_of_atoms": 0.333, "formation_energy_eV_per_atom": -1.927, "structure_is_from": "OQMD"}], "energy_above_that_mixture_meV_per_atom": -3}, "structure": {"cell": {"a": 7.186, "b": 12.447, "c": 7.03, "beta": 109.92}, "sites": [["Na", "2a", 0, 0, 0], ["Na", "4g", 0, 0.3334, 0], ["Ce", "4h", 0, 0.1667, 0.5], ["Np", "2d", 0, 0.5, 0.5], ["S", "4i", 0.2482, 0, 0.7334], ["S", "8j", 0.2429, 0.3352, 0.7344]], "relaxed_in": "r²SCAN", "before_relaxation": {"source": "a calculated one from the Alexandria database", "space_group": "C2/m", "cell": {"a": 7.083, "b": 12.27, "c": 7.072, "beta": 109.5}, "sites": [["Na", "2a", 0, 0, 0], ["Na", "4g", 0, 0.3333, 0], ["Ce", "4h", 0, 0.1666, 0.5], ["Np", "2d", 0, 0.5, 0.5], ["S", "4i", 0.2485, 0, 0.7303], ["S", "8j", 0.2412, 0.3359, 0.7312]]}}, "notes_on_the_results": {"notes": ["Through its 6 S, each Na shares edges with 6 Na, 4 Ce and 2 Np, and corners with 4 Ce and 2 Np. Through its 6 S, Ce shares edges with 6 Na, 3 Ce and 3 Np, and corners with 6 Na. Through its 6 S, Np shares edges with 6 Na and 6 Ce, and corners with 6 Na.", "The magnetic order is undecided, since the states that were compared may fill their orbitals differently.", "The band gap is indirect, from Γ to the zone-boundary point k = (0, 1, 0). Both edges of the gap belong to the majority spin. The least direct gap within one spin lies at the zone-boundary point k = (0, 1, 0). r²SCAN puts the filled 5f levels of neptunium too high and the empty ones too low, so the real gap may be much wider than r²SCAN's. Here k is in the reciprocal axes of the conventional cell.", "Spin–orbit coupling changes the gap by at most a third, and on average narrows the direct gaps by under a third of the least one, so the bands are taken not to be inverted by it."]}, "run_times": {"relaxation_and_ground_state": ["The learned potential PET-OMat, first guess at the structure, which DFT may not use (12 atoms): 13 s on 4 vCPUs (AMD EPYC).", "r²SCAN single point, 6 runs (12 atoms, spin-polarised): from 84 s to 11 min (both of those: 36 k-points, light settings) on 4 vCPUs (Intel Xeon), summing to 30 min.", "r²SCAN single point, 15 runs (spin-polarised): from 54 s (24 atoms, 20 k-points, light settings) to 7.9 min (24 atoms, 75 k-points) on 16 vCPUs (Intel Xeon), summing to 39 min.", "r²SCAN relaxation (12 atoms, 4×4×4 k-mesh, spin-polarised, 4 steps): 91 s on 16 vCPUs (Intel Xeon).", "r²SCAN single point with band energies, 2 runs (12 atoms, 135 k-points, spin-polarised): 93 s (bands at 153 k-points) and 1.9 min (bands at 23 k-points) on 16 vCPUs (Intel Xeon).", "r²SCAN single point with band energies (12 atoms, 36 k-points, bands at 15 k-points, spin-polarised): 2.5 min on 4 vCPUs (Intel Xeon).", "r²SCAN+SOC single point with band energies, 2 runs (12 atoms, 36 k-points): 3.1 min (bands at 15 k-points) and 9.6 min (with a search for the band edges over many further k-points) on 16 vCPUs (Intel Xeon).", "Together these used 17 vCPU-hours."]}}